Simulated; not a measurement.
{"formula": "C2H14N2Nd2O16S4", "space_group": "P2_1/c", "property": "effective masses", "method": {"name": "r²SCAN+rVV10 without spin–orbit coupling or phonons, as the bare bands' conductivity masses, averaged over each edge's carriers at 300 K", "program": "Our DFT code and BoltzTraP2 26.3.1"}, "notes": ["The layers lie in the bc plane.", "A carrier's mass is the harmonic mean over directions.", "The distance to the next band is the least at one k-point, among the states within 0.1 eV of the edge.", "A density-of-states mass gives the effective density of states at 300 K, and can lie under the conductivity mass where a band isn't parabolic.", "Real 4f levels, which are left out, can lie within the gap, and then take the place of a band edge.", "Values are capped at 50 mₑ. A heavier mass is only rough, and the interpolation's noise can make it far too light.", "Coordinates of k are in the reciprocal axes of the conventional cell.", "The remaining notes are on the crystal's structure and ground state.", "Nd is calculated as trivalent, with its 4f electrons held in the core, so their moment and levels are left out. Its PAW file is pslibrary's, regenerated with an added f projector that was set by agreement with VASP.", "The gap in r²SCAN+rVV10 is usually too narrow, but the 4f levels that are left out, above all Pr's and Tb's, can really lie inside a wide gap, and make the real one narrower still."], "caution": "Some of these results are doubtful; see the notes after them.", "structure": {"cell": {"a": 9.023, "b": 6.913, "c": 13.046, "beta": 92.35}, "sites": [["N", "4e", 0.1348, 0.0446, 0.3964], ["H", "4e", 0.0643, 0.7002, 0.9761], ["H", "4e", 0.0584, 0.0451, 0.3348], ["H", "4e", 0.1003, 0.1214, 0.1498], ["H", "4e", 0.1541, 0.5211, 0.0533], ["H", "4e", 0.1627, 0.1885, 0.409], ["H", "4e", 0.1731, 0.0535, 0.0462], ["H", "4e", 0.2266, 0.532, 0.8755], ["Nd", "4e", 0.4337, 0.2261, 0.1783], ["C", "4e", 0.0743, 0.5449, 0.9894], ["S", "4e", 0.1806, 0.5548, 0.3185], ["S", "4e", 0.4576, 0.7096, 0.0828], ["O", "4e", 0.0506, 0.659, 0.2734], ["O", "4e", 0.1392, 0.0458, 0.9127], ["O", "4e", 0.1937, 0.1061, 0.1147], ["O", "4e", 0.2331, 0.0879, 0.7431], ["O", "4e", 0.3002, 0.6986, 0.3426], ["O", "4e", 0.4283, 0.2427, 0.4967], ["O", "4e", 0.4692, 0.0523, 0.3448], ["O", "4e", 0.4706, 0.6166, 0.6563]], "relaxed_in": "r²SCAN+rVV10", "starting_structure": "a measured one from the Crystallography Open Database"}, "values": {"electron_mass_mₑ": 2.5, "electron_masses_by_direction_mₑ": {"along b": 1.5, "along c": 2.1, "along a": 14}, "electron_mass_within_layers_mₑ": 1.8, "electron_density_of_states_mass_mₑ": 4.1, "effective_density_of_conduction_states_at_300_K_per_cm3": 2.1e+20, "conduction_bottom_at": "zone-boundary point k = (0, 0.5, 0)", "distance_to_the_next_conduction_band_eV": 0.0, "hole_mass_mₑ": 18, "hole_masses_by_direction_mₑ": {"along c": 8.5, "along b": 36, "normal to the bc plane": "over 50"}, "hole_mass_within_layers_mₑ": 14, "hole_density_of_states_mass_mₑ": 11, "effective_density_of_valence_states_at_300_K_per_cm3": 9e+20, "valence_top_at": "zone-boundary point k = (0.5, 0, 0)", "distance_to_the_next_valence_band_eV": 0.0}, "ground_state": {"method": "r²SCAN+rVV10", "program": "our DFT code", "energy_above_hull_meV_per_atom": 68, "magnetic_order_without_4f_moments": "none"}, "notes_on_the_results": {"notes": ["Two bands meet at the conduction bottom, to within 5 meV.", "Holes, whose edge lies at the zone-boundary point k = (0.5, 0, 0): 8.48 mₑ along c, 35.5 along b and 51 normal to the bc plane, with a harmonic mean of 18.1. Within the layers the mass runs from 8.48 mₑ along c to 35.5 along b, with a harmonic mean of 13.7. Their density-of-states mass, with all bands and valleys, is 10.9 mₑ. At the edge's own wavevector, the next band lies 0.06 eV lower. Among the states within 0.1 eV of the edge, that vertical distance falls to zero."], "on_the_method": {"known_error": "We have no test on bands as narrow as its holes', whose masses depend strongly on the functional, and whose real carriers often hop as small polarons."}}, "run_times": {"this_property": ["Our DFT code, r²SCAN+rVV10 single point with band energies, 6 runs (80 atoms, 18 k-points): from 12 s (bands at 1 k-point) to 2.5 min (bands at 320 k-points) on 16 vCPUs (AMD EPYC), summing to 7.9 min.", "BoltzTraP2, band interpolation and Boltzmann transport (80 atoms, 8 bands, 311 irreducible k-points): 4 s on 4 vCPUs (AMD EPYC).", "Together these used 2.1 vCPU-hours."]}}